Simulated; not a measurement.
{"formula": "Mg3CdTe4", "space_group": "P-43m", "property": "barrier to an atom's migration", "of": {"atom": "Te", "mechanism": "interstitial", "path": "the easiest that leads in all three directions"}, "method": {"name": "r²SCAN+rVV10 in a supercell, on paths from nudged elastic bands in the learned potential PET-MAD", "program": "The DFT code, with UPET 0.3.1 and ASE 3.30 for the paths", "known_error": "For insulators' own interstitials we have compared only four barriers with measurements, and plain r²SCAN was 0.2 to 0.4 eV too low for F in three fluorites, and 0.06 for Ag in AgBr."}, "notes": ["The barrier is the least energy, above the lowest form of one isolated interstitial, at which the hops that were found join into one network in three directions. The energy to make the interstitial, its binding to other defects, and zero-point motion are left out.", "The supercell has 64 atoms and repeats every 12.9 Å, with the crystal's lattice held. The supercell is neutral, but its interstitial may pass charge to the crystal's bands, and a real one may be charged.", "The potential's own values, the hops' lengths, the neighbours at the saddle and the size corrections come from structures that the learned potential PET-MAD relaxed and DFT didn't. The potential was trained on r²SCAN.", "Each energy has its own size correction, for the strain between the defect and its periodic copies, which the potential finds in a cell of 256 atoms.", "For such a defect a potential can be much farther from DFT than for a simple ion in a salt.", "Fixed settings of the search for hops, unless a run says otherwise: BFGS relaxes the defect's forms to 0.015 eV/Å or for 150 steps, whichever comes first. A band starts with 5 to 9 images between its ends, and has springs of 1 eV/Å² and the improved tangent. FIRE moves it to 0.3 eV/Å or for 25 steps, and then, with its top image climbing and looser limits for the others, to 0.04 eV/Å or for 80 steps. A band that passes a resting place is split there. A top image that hasn't settled is then moved on its own, by BFGS. A hop is given up if its ends relax to other places, if over 0.12 eV/Å is left on its top image, or if an atom jumps over 2.2 Å between images. In a larger cell BFGS relaxes each form and saddle to 0.01 eV/Å or for 110 steps, with a saddle kept from moving along its band. Any band still running 120 minutes into the search is stopped, and so is any relaxation at 180 minutes.", "Fixed settings of DFT's correction of a hop: it takes up to 10 quasi-Newton steps, which start from the potential's force constants and move no atom over 0.2 Å. They end once the next is predicted to change the energy by under 0.02 eV, or 0.06 after the last that is allowed, and that change is added. A saddle whose first forces reach 0.15 eV/Å (rms) is also tested by a step off it, if any step is left.", "The values leave out spin–orbit coupling.", "The remaining notes are on the crystal's structure and ground state.", "The gap in r²SCAN+rVV10 is typically 20 to 30% too narrow, by our tests.", "With spin–orbit coupling a gap in r²SCAN+rVV10 is usually too narrow, so it needn't be nearer the real one than the gap without."], "caution": "Some of these results are doubtful; see the notes after them.", "values": {"barrier_in_all_three_directions_eV": 0.34, "hops_calculated_in_DFT": [{"between": "form A and form A", "atoms_move_by_Å": [1.83, 1.42, 1.42], "saddle_above_the_lowest_form_eV": 0.19}, {"between": "form A and form A", "atoms_move_by_Å": [1.74, 1.44, 1.44], "saddle_above_the_lowest_form_eV": 0.33}, {"between": "form A and form B", "atoms_move_by_Å": [1.92, 0.86], "saddle_above_the_lowest_form_eV": 0.34}, {"between": "form B and form B", "atoms_move_by_Å": [1.75, 1.43, 1.43], "saddle_above_the_lowest_form_eV": 0.36}, {"between": "form B and form B", "atoms_move_by_Å": [1.88, 0.89], "saddle_above_the_lowest_form_eV": 0.4}], "energy_above_the_lowest_form_eV": {"form A": 0.0, "form B": 0.08}, "neighbours_of_the_atom_that_moves_farthest": {"at_the_limiting_saddle": "2 Mg at 2.66 to 2.75 Å and 1 Te at 2.70 Å", "nearest_other_atom_there": "Te at 3.73 Å", "nearest_Mg_there_had_they_not_moved": "2.04 to 2.54 Å"}, "size_correction_in_the_barrier_eV": -0.01, "by_the_learned_potential_alone": {"barrier_in_all_three_directions_eV": 0.47, "energies_along_the_limiting_hop_without_size_correction_eV": [0.0, 0.11, 0.34, 0.48, 0.34, 0.18, 0.12], "limiting_hop_bows_by_Å": 0.5}}, "structure": {"cell": {"a": 6.458}, "sites": [["Mg", "3c", 0, 0.5, 0.5], ["Cd", "1a", 0, 0, 0], ["Te", "4e", 0.253, 0.253, 0.253]], "relaxed_in": "r²SCAN+rVV10", "starting_structure": "an ordered model of a disordered alloy, made by putting other elements into a structure from the Materials Project or the Crystallography Open Database and relaxing it with the learned potential PET-OMat"}, "ground_state": {"method": "r²SCAN+rVV10", "program": "dft", "energy_above_hull_meV_per_atom": 2, "magnetic_order": "none"}, "notes_on_the_results": {"notes": ["As the potential relaxes it, without DFT, the interstitial can rest in several forms. Form A is a pair of Te atoms 2.78 Å apart, in place of one on a site of Te. Form B, which is 0.10 eV higher, is a pair of Te atoms 2.79 Å apart, in place of one on a site of Te.", "For the lowest interstitial, the limiting saddle, the other form and the other saddles, DFT's energy is that of a structure which the potential relaxed and DFT didn't, since DFT's forces on it were already small.", "The interstitial and the saddle were both started with a spin, and ended with none.", "On the potential's interstitial and saddle, r²SCAN+rVV10 found forces of 0.04 eV/Å (rms), so small that the energy to be gained by relaxing was only estimated.", "The easiest path, which crosses the crystal along ⟨110⟩, or along a like direction in a separate row, takes 0.33 eV, by a calculation that rests partly on structures which only the potential relaxed.", "In the supercell the potential has 0.46 eV for the saddle that limits its own easiest path, and on the same structures, with no atom moved, a second potential, PET-OMat, has 0.36 eV.", "The search follows a limited number of forms and hops, and can miss a lower path. Of 22 candidate hops, 16 were followed to a saddle, and 8 of those proved to be several hops in a row."]}, "run_times": {"this_property": ["The learned potential PET-MAD, relaxations and nudged elastic bands for an interstitial's hops (65 atoms, at least 16 paths, minima and saddles relaxed again with 257 atoms): 23 min on 16 vCPUs (AMD EPYC).", "The learned potential PET-MAD, finite-difference Hessian to precondition DFT's steps, 7 runs (65 atoms): 39 to 52 s each on 4 vCPUs (AMD EPYC), summing to 5.3 min.", "r²SCAN+rVV10 single point, 7 runs (65 atoms, 1 k-point, spin-polarised): 26 to 38 s each on 16 vCPUs (AMD EPYC), summing to 3.7 min.", "Together these used 7.6 vCPU-hours."]}}